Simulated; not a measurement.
{"formula": "PtGe3P2", "space_group": "P1", "property": "band gap under pressure", "method": {"name": "r²SCAN, from cells of slightly less and more volume with the shape and atoms relaxed, at 0 K", "program": "dft", "known_error": "In our tests of r²SCAN on nine mostly stiff crystals without moments, the gap's dE/d ln V was on average 1.0 eV from the measured one and its dE/dP 7 meV per GPa, though a soft crystal's error per GPa can be many times that."}, "notes": ["The slopes leave out spin–orbit coupling, which can change them."], "caution": "The crystal's structure or ground state is in some doubt; see the notes after the results.", "structure": {"cell": {"a": 5.017, "b": 5.652, "c": 8.308, "alpha": 91.63, "beta": 93.28, "gamma": 108.49}, "sites": [["Pt", "1a", 0, 0, 0], ["Pt", "1a", 0.1477, 0.2831, 0.4434], ["Ge", "1a", 0.2032, 0.7261, 0.8415], ["Ge", "1a", 0.3245, 0.0293, 0.2495], ["Ge", "1a", 0.5024, 0.2961, 0.6769], ["Ge", "1a", 0.7044, 0.6121, 0.1135], ["Ge", "1a", 0.8173, 0.8826, 0.5189], ["Ge", "1a", 0.8197, 0.2447, 0.1978], ["P", "1a", 0.3332, 0.3879, 0.9247], ["P", "1a", 0.4353, 0.6684, 0.3334], ["P", "1a", 0.6516, 0.968, 0.7687], ["P", "1a", 0.9486, 0.5424, 0.6035]], "relaxed_in": "r²SCAN", "starting_structure": "a calculated one from the Alexandria database"}, "values": {"gap_slope_with_pressure_meV_per_GPa": 16.8, "gap_slope_with_log_volume_eV": -1.91, "least_direct_gap_slope_with_log_volume_eV": -3.26, "hydrostatic_bulk_modulus_GPa": 114}, "ground_state": {"method": "r²SCAN", "program": "dft", "energy_above_hull_meV_per_atom": 81, "band_gap_eV": 0.18, "band_gap_with_spin_orbit_eV": 0.18, "magnetic_order": "none"}, "notes_on_the_results": {"notes": ["With 1% less and more volume (steps of 0.01 in ln V), and the shape and atoms relaxed, the pressure changes by +1.17 and −1.11 GPa, which is a bulk modulus of 114 GPa. Each 1% of volume changes a by 0.36%, b by 0.29% and c by 0.34%, and the angles too.", "The r²SCAN gap changes by +19 meV when squeezed and by −19 meV when stretched, so dE/d ln V is −1.91 eV and dE/dP is 16.8 meV per GPa.", "The least direct gap changes by +33 meV when squeezed and by −32 meV when stretched, so its dE/d ln V is −3.26 eV and its dE/dP is 28.5 meV per GPa.", "The remaining notes are on the crystal's structure and ground state.", "In r²SCAN, a gap as narrow as this crystal's is often half the real one, or less."]}, "run_times": {"this_property": ["r²SCAN relaxation in a fixed cell, 9 runs (12 atoms, 180 k-points): from 18 s (1 step) to 46 s (5 steps) on 16 vCPUs (AMD EPYC), summing to 4.8 min.", "r²SCAN single point with band energies, 3 runs (12 atoms, bands at 322 k-points): from 35 s (120 k-points) to 36 s (108 k-points) on 16 vCPUs (AMD EPYC), summing to 1.8 min.", "Together these used 1.7 vCPU-hours."]}}